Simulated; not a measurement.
{"formula": "KTh2(PO4)3", "space_group": "C2/c", "property": "large polarons", "method": {"name": "r²SCAN, by Fröhlich's model and Feynman's solution of it, from the band masses, the Born charges and the vibrations at Γ", "program": "dft", "known_error": "In our tests on six simple semiconductors and halides, the electrons' coupling lay within 20% of the value that follows from measurements in five (listed by Devreese, arXiv:cond-mat/0004497) and was half of it in CuCl (whose measured phonon we took from memory), and holes, edges of d or f bands and compounds of Pb, Bi or Po weren't tested."}, "notes": ["Spin–orbit coupling is left out. Where an edge is made of the levels of Th, other than s levels, it can change that carrier's mass severalfold, and the other values change with the mass.", "Masses are in electron masses, at the polar phonons' energy from each band edge, and α is the Fröhlich coupling. The model leaves out short-range forces, which can trap a carrier whatever its α.", "Here k is in the reciprocal vectors of the cell that is given.", "The remaining notes are on the crystal's structure and ground state.", "The gap in r²SCAN is typically 20 to 30% too narrow, by our tests."], "caution": "Some of these results are doubtful; see the notes after them.", "values": {"electron_frohlich_coupling": null, "electron_polaron_binding_meV": null, "electron_polaron_mass_m_e": null, "hole_frohlich_coupling": null, "hole_polaron_binding_meV": null, "hole_polaron_mass_m_e": null, "mean_longitudinal_polar_phonon_meV": null}, "structure": {"cell": {"a": 17.691, "b": 6.862, "c": 8.155, "beta": 101.89}, "sites": [["K", "4e", 0, 0.0993, 0.25], ["Th", "8f", 0.1538, 0.4071, 0.0341], ["P", "4e", 0, 0.5995, 0.25], ["P", "8f", 0.1903, 0.0882, 0.6847], ["O", "8f", 0.0256, 0.2787, 0.9093], ["O", "8f", 0.0714, 0.4697, 0.2457], ["O", "8f", 0.1419, 0.0967, 0.1569], ["O", "8f", 0.154, 0.2534, 0.5713], ["O", "8f", 0.2027, 0.151, 0.8723], ["O", "8f", 0.2249, 0.4523, 0.3296]], "relaxed_in": "r²SCAN", "starting_structure": "a measured one from the Crystallography Open Database"}, "ground_state": {"method": "r²SCAN", "program": "dft", "energy_above_hull_meV_per_atom": 0, "magnetic_order": "none"}, "notes_on_the_results": {"notes": ["A vibration at Γ is imaginary, at 32i cm⁻¹, so the crystal would distort. That vibration's kinetic energy is 95% K.", "ε∞ is 3.11. What follows is for the undistorted crystal, and leaves out any vibration that stays imaginary with the long wave's own field. By the others, 1/ε∞ − 1/ε₀, as a mean over directions, is 0.227. The longitudinal polar modes that screen most lie between 29 and 144 meV. One mean stands for them only roughly. Of all this, only ε∞ counts as a value.", "Electrons, at a point near k = (0.5, 0, −0.27): the conductivity mass is 17, and α uses ⟨√m⟩² = 19. Summed over the polar modes, α is 15.58, and with a mean phonon of 59 meV the length √(ħ/2mω) is 1.9 Å. The polaron is bound by 1690 meV, and its mass is 20000. The polaron's binding and mass are unsure, since so strongly coupled a carrier may well trap itself and hop, which a large polaron's model doesn't describe. None of these numbers for the electrons counts as a value, since the crystal would distort.", "Holes, at Γ: the conductivity mass is 3.6, and α uses ⟨√m⟩² = 4.9. Summed over the polar modes, α is 8.01, and with a mean phonon of 59 meV the length √(ħ/2mω) is 3.7 Å. The polaron is bound by 569 meV, and its mass is 540. With the band's anisotropy, the coupling is taken to add to the polaron's mass as α = 10.61 would in a round band. By direction and band, the masses run from about 1.8 to 26 or more, so one mass stands for them only roughly. The polaron's binding and mass are unsure, since so strongly coupled a carrier may well trap itself and hop, which a large polaron's model doesn't describe. Another valley at the zone-boundary point k = (0.5, 0.5, 0), 0.08 eV further from the gap, is left out. None of these numbers for the holes counts as a value, since the crystal would distort."]}, "run_times": {"this_property": ["r²SCAN DFPT Γ-point phonons, permittivity and Born charges with their ground state (36 atoms, 30 k-points, further k-points of its own for the field's response): 2.3 min on 16 vCPUs (Intel Xeon).", "r²SCAN single point with band energies, 6 runs (36 atoms, 30 k-points): from 14 s (bands at 22 k-points) to 66 s (bands at 105 k-points) on 16 vCPUs (Intel Xeon), summing to 3.2 min.", "Together these used 88 vCPU-minutes."]}}